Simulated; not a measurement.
{"formula": "BaGeOF4", "space_group": "Pbcm", "property": "electronic permittivity and Born charges", "method": {"name": "HSE06 perturbation theory, with the ions held, on the structure from r²SCAN", "program": "dft", "known_error": "In our tests of HSE06 on 19 crystals without moments, the electronic permittivity was typically 2% from the measured one, and at worst 35% too low."}, "notes": ["The indices and the reflectance, at normal incidence, hold well below the gap and above the vibrations, and the polarisability is by Clausius and Mossotti's relation. A single permittivity is a mean over directions, and the single index and the reflectance follow from the mean electronic permittivity. The principal indices are listed lowest first, and the birefringence is their spread.", "Tensors have x along a and y in the plane of a and b, and a Born tensor is that of the atom at its site's listed position, with a row for each direction of the field. An element's sites are numbered in the structure's order.", "The structure's stability wasn't tested in HSE06.", "The remaining notes are on the crystal's structure and ground state.", "The gap of a halide in r²SCAN is typically 25 to 35% too narrow, by our tests."], "values": {"electronic_permittivity": 2.48, "refractive_index": 1.57, "principal_refractive_indices": [1.558, 1.579, 1.587], "birefringence": 0.03, "reflectance_below_the_gap": 0.05, "electronic_polarisability_Å3_per_formula_unit": 7.45, "electronic_permittivity_tensor": [[2.43, 0, 0], [0, 2.49, 0], [0, 0, 2.52]], "born_charges_e": [{"site": "Ba", "mean": 2.71, "tensor": [[2.7, -0.04, 0], [-0.08, 2.84, 0], [0, 0, 2.6]]}, {"site": "Ge", "mean": 3.73, "tensor": [[3.42, 0.1, 0], [0.16, 3.72, 0], [0, 0, 4.05]]}, {"site": "O", "mean": -1.79, "tensor": [[-1.34, 0, 0], [0, -1.69, -0.34], [0, -0.5, -2.35]]}, {"site": "F1", "mean": -1.19, "tensor": [[-1.16, -0.24, 0], [-0.28, -1.17, 0], [0, 0, -1.25]]}, {"site": "F2", "mean": -1.13, "tensor": [[-1.5, -0.4, 0], [-0.37, -1.04, 0], [0, 0, -0.84]]}, {"site": "F3", "mean": -1.17, "tensor": [[-1.07, 0.15, 0.25], [0.16, -1.33, -0.17], [0.25, -0.11, -1.1]]}]}, "structure": {"cell": {"a": 5.304, "b": 13.34, "c": 5.34}, "sites": [["Ba", "4d", 0.2362, 0.1008, 0.25], ["Ge", "4d", 0.1994, 0.8234, 0.25], ["O", "4c", 0.941, 0.25, 0], ["F", "4d", 0.0809, 0.4093, 0.25], ["F", "4d", 0.4902, 0.2689, 0.25], ["F", "8e", 0.321, 0.5837, 0.517]], "relaxed_in": "r²SCAN", "starting_structure": "a guess, made by putting other elements into another crystal's structure, and relaxing or resizing it with learned potentials"}, "ground_state": {"method": "r²SCAN", "program": "dft", "energy_above_hull_meV_per_atom": 0, "magnetic_order": "none"}, "run_times": {"this_property": ["HSE06 single point (28 atoms, 8 k-points): 10 s on 16 vCPUs (AMD EPYC).", "HSE06 DFPT permittivity and Born charges with their ground state (28 atoms, 8 k-points, further k-points of its own for the field's response): 69 s on 16 vCPUs (AMD EPYC).", "Together these used 21 vCPU-minutes."]}}